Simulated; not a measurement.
{"material": "amorphous SiO₂/largely crystalline HfO₂ with an oxide layer of 75% Nb and 25% Ta", "family": "dipole layers between amorphous silica and largely crystalline hafnia", "design": {"dopant": "Ta", "codopant": "Nb", "share": 75}, "added_cations_1e14_per_cm2": {"Nb": 5.44, "Ta": 1.81}, "method": "Learned potentials made this structure. NEP89 quenched the two films, and PET-MAD relaxed them, and then, with every mass set to 25 u, melted the middle of the stack at 5000 K, held it at 3200 K for 4.5 ps, cooled it to 1400 K in 9 ps and then to 100 K, and relaxed it. r²SCAN at 500 eV (PAW, Γ point, dipole correction) then relaxed it for up to 12 steps, towards 0.12 eV/Å. Atoms tagged 0 stayed where the potentials put them, and those tagged 2 moved as one body. The undoped stacks' and crystalline oxides' values were calculated beforehand in the DFT code, with the same PAW files. A threshold shift is the vacuum step of a blank, which is the same stack with a layer of HfO₂, less this stack's.", "check_against_measurements": "This method missed its check: for six elements, differences between mean shifts were 0.32 V off, where 0.25 was allowed and predicting no change gives 0.44. That supports a large change's direction, and not its size. The other quantities are unchecked. No measured shift was compared for Nb.", "limits": "There is no silicon channel, gate metal or fixed charge, and the layer was put at the interface by hand. The potentials have no explicit long-range electrostatics. PET-MAD's energies favour large dipoles more than r²SCAN's do, so it probably exaggerates differences between layers. The slab's free faces can set its gap. The melt's height is fixed by an assumed volume for each oxide, which the added thickness mostly repeats.", "note": "This is one small glass. Its step scatters from glass to glass by 0.6 to 1.2 V, depending on the layer, so only the mean of many is a prediction. A state's shares are as the DFT code divides it among the atoms, and another division would give other shares.", "zero_of_the_shifts": "The blank only adds HfO₂ to HfO₂, which should shift nothing, yet its vacuum step lies 0.26 ± 0.05 V from that of the stack with no layer, for an unknown cause. So the zero of these shifts is unsure by about that much, and those from the blank were mostly more negative than the measured ones.", "threshold_shift_of_all_cells_V": {"mean": -0.292, "standard_error": 0.065, "cells": 128, "mean_from_the_stack_with_no_layer": -0.027}, "r2SCAN": {"vacuum_step_hafnia_less_silica_eV": -1.624, "slab_gap_eV": 1.326, "highest_filled_state_shares": {"O": 0.92, "Si": 0.07, "Hf": 0.0, "Nb": 0.01, "Ta": 0.0}, "lowest_empty_state_shares": {"O": 0.34, "Si": 0.01, "Hf": 0.02, "Nb": 0.6, "Ta": 0.03}, "threshold_shift_V": 0.206, "largest_force_left_eV_per_angstrom": 0.102, "dopants": {"Nb": {"effective_coordination_number": 4.56, "oxygen_bond_angstrom": 1.903, "share_of_its_oxygens_on_Si": 0.48, "share_of_its_oxygens_on_Hf": 0.44}, "Ta": {"effective_coordination_number": 4.87, "oxygen_bond_angstrom": 1.919, "share_of_its_oxygens_on_Si": 0.27, "share_of_its_oxygens_on_Hf": 0.73}}, "Si_O_Si_bridges": 39, "oxygens_on_one_Si": 18, "O_O_bonds": 0}, "structure_from_the_learned_potentials": {"cell_angstrom": [10.5, 10.5, 30.0], "elements": "O O O O O O Si O O O O O Si Si O O Si O O Si O O Si Si O O O Si O Si Si O O O O O Si O O O Si O O Si Si Si O Si Si Si Si Si O O Si Si O O O O O Si O O Si O O O O O O O Hf O Hf Hf O Hf Hf Hf O Hf O O O O O O O Hf Hf O Hf Hf O O O O Hf O O O Hf O O O O Hf O O O O O Hf O O O Hf Hf Hf O Hf O O O Hf Hf O O O O O O O O O O Hf Hf O O O Hf O O Nb O Nb O Ta O O O Nb O O O Ta O O O O O O O O O Nb O Nb Nb O", "tags": "1101110100001111010000111111010101100110101000101111100111111001100000012111212122221221212121112122112121121112211121111222212211221222212111221111111111111111111111111111", "positions_angstrom": [[7.81, 0.243, 11.26], [2.058, 7.527, 12.014], [5.738, 10.232, 6.403], [2.122, 4.914, 15.092], [3.492, 4.341, 12.758], [4.131, 1.882, 10.835], [6.43, 6.566, 7.632], [1.676, 5.007, 10.77], [1.25, 0.537, 7.516], [0.655, 1.933, 5.396], [3.642, 8.702, 6.842], [6.142, 5.999, 9.153], [3.091, 0.95, 14.541], [5.205, 5.816, 10.489], [10.076, 1.287, 9.165], [5.849, 5.094, 11.768], [0.728, 7.141, 8.033], [2.202, 1.784, 9.594], [9.621, 7.134, 5.486], [8.644, 1.46, 8.371], [10.139, 5.967, 7.79], [3.02, 0.403, 5.723], [3.352, 4.148, 14.375], [0.046, 2.832, 12.826], [7.951, 7.994, 11.26], [6.849, 2.614, 11.945], [10.26, 6.544, 11.654], [6.945, 4.157, 12.401], [0.461, 9.756, 5.291], [9.42, 5.583, 12.588], [0.999, 1.764, 8.553], [4.091, 4.67, 10.091], [2.16, 6.698, 7.38], [1.05, 7.366, 9.593], [4.664, 4.763, 15.073], [4.944, 6.432, 6.917], [1.363, 0.512, 5.9], [7.862, 2.278, 9.549], [9.426, 2.225, 11.841], [7.773, 0.113, 8.145], [3.551, 0.754, 9.803], [8.379, 9.39, 5.974], [6.152, 3.156, 16.464], [7.14, 9.61, 7.031], [4.124, 10.233, 6.781], [3.674, 7.267, 7.552], [2.194, 0.03, 13.518], [10.28, 2.947, 6.381], [1.197, 6.535, 10.964], [7.107, 9.28, 11.42], [4.424, 8.476, 10.336], [8.009, 1.825, 11.129], [6.923, 4.193, 14.016], [0.056, 8.493, 7.437], [9.87, 8.713, 5.984], [6.205, 4.401, 15.444], [1.494, 2.662, 12.116], [3.321, 9.734, 10.438], [8.656, 3.312, 16.008], [8.812, 6.514, 13.777], [6.513, 9.379, 13.044], [9.252, 5.818, 6.434], [8.962, 2.128, 6.919], [4.712, 7.195, 11.31], [10.037, 2.439, 15.805], [9.746, 4.379, 5.79], [3.961, 7.389, 9.147], [6.796, 8.162, 7.695], [7.65, 5.815, 6.839], [4.055, 0.388, 8.274], [0.745, 3.134, 7.696], [5.78, 9.361, 10.403], [5.262, 6.652, 23.179], [1.317, 3.936, 20.297], [3.486, 2.006, 20.611], [6.679, 3.42, 20.498], [5.262, 2.768, 24.652], [7.062, 7.652, 20.338], [3.512, 4.064, 24.282], [3.303, 7.727, 16.97], [1.762, 2.768, 24.655], [7.013, 9.315, 24.28], [0.012, 0.285, 22.894], [7.012, 2.814, 22.698], [3.192, 2.539, 14.456], [5.265, 8.02, 24.65], [5.262, 10.46, 24.704], [7.806, 7.049, 18.333], [3.51, 2.813, 22.698], [2.959, 5.179, 19.874], [3.512, 9.314, 24.28], [7.198, 9.549, 20.607], [7.01, 4.064, 24.282], [10.332, 5.549, 20.588], [9.997, 8.758, 16.666], [9.605, 1.057, 16.578], [3.512, 0.286, 22.89], [0.181, 8.321, 14.192], [8.76, 6.65, 23.18], [0.016, 8.065, 22.694], [0.282, 0.672, 18.997], [9.149, 1.183, 21.048], [0.012, 9.312, 24.281], [1.846, 9.109, 20.834], [3.513, 5.537, 22.893], [2.968, 8.075, 14.836], [5.436, 1.567, 21.079], [1.762, 6.65, 23.178], [4.06, 10.447, 19.886], [5.183, 0.618, 17.511], [1.595, 1.339, 21.091], [8.763, 8.019, 24.651], [8.762, 10.461, 24.709], [6.116, 0.147, 19.453], [2.736, 9.338, 17.979], [2.524, 4.783, 17.988], [0.013, 2.812, 22.7], [7.538, 1.873, 17.079], [10.227, 2.539, 20.064], [3.616, 8.45, 20.44], [9.669, 8.956, 19.511], [5.263, 1.401, 23.18], [3.513, 8.063, 22.696], [1.762, 5.21, 24.705], [5.262, 5.21, 24.707], [8.456, 4.874, 17.773], [1.762, 1.4, 23.182], [8.764, 2.769, 24.655], [5.728, 8.5, 18.778], [9.015, 4.002, 20.817], [8.758, 5.21, 24.708], [7.011, 5.536, 22.892], [1.712, 6.345, 21.056], [7.016, 8.065, 22.695], [1.762, 8.018, 24.649], [7.015, 0.288, 22.892], [1.763, 10.46, 24.708], [0.19, 10.065, 20.823], [0.011, 4.064, 24.284], [5.226, 7.064, 21.034], [4.489, 3.897, 20.358], [8.765, 6.726, 21.059], [8.764, 1.402, 23.183], [0.01, 5.536, 22.894], [6.725, 2.071, 19.059], [3.379, 0.579, 17.722], [7.015, 4.815, 19.2], [6.343, 7.432, 17.146], [9.747, 5.881, 16.216], [9.602, 10.024, 17.942], [4.582, 0.331, 14.445], [7.761, 10.431, 18.031], [8.989, 2.945, 18.446], [9.3, 7.465, 15.316], [7.542, 8.22, 15.609], [3.235, 7.064, 19.087], [10.277, 5.415, 18.583], [1.19, 5.13, 16.769], [2.949, 2.095, 18.702], [10.359, 4.407, 13.219], [10.477, 2.084, 14.291], [4.829, 6.42, 17.223], [8.299, 4.786, 11.796], [2.52, 0.714, 16.048], [0.652, 3.271, 16.607], [7.026, 5.596, 16.279], [5.154, 8.72, 16.145], [1.871, 8.627, 13.545], [1.539, 6.987, 16.727], [2.966, 3.542, 11.158], [6.141, 9.827, 14.782], [7.199, 0.646, 15.39]]}, "structure_after_r2SCAN": {"cell_angstrom": [10.5, 10.5, 30.0], "elements": "O O O O O O Si O O O O O Si Si O O Si O O Si O O Si Si O O O Si O Si Si O O O O O Si O O O Si O O Si Si Si O Si Si Si Si Si O O Si Si O O O O O Si O O Si O O O O O O O Hf O Hf Hf O Hf Hf Hf O Hf O O O O O O O Hf Hf O Hf Hf O O O O Hf O O O Hf O O O O Hf O O O O O Hf O O O Hf Hf Hf O Hf O O O Hf Hf O O O O O O O O O O Hf Hf O O O Hf O O Nb O Nb O Ta O O O Nb O O O Ta O O O O O O O O O Nb O Nb Nb O", "tags": "1101110100001111010000111111010101100110101000101111100111111001100000012111212122221221212121112122112121121112211121111222212211221222212111221111111111111111111111111111", "positions_angstrom": [[7.876, 0.087, 11.199], [2.175, 7.267, 11.929], [5.738, 10.232, 6.403], [2.252, 4.457, 15.046], [3.544, 4.206, 12.713], [4.186, 1.813, 10.789], [6.43, 6.566, 7.632], [1.701, 4.842, 10.606], [1.25, 0.537, 7.516], [0.655, 1.933, 5.396], [3.642, 8.702, 6.842], [6.142, 5.999, 9.153], [3.32, 0.587, 14.404], [5.298, 5.759, 10.533], [10.082, 1.286, 9.158], [5.962, 5.033, 11.811], [0.728, 7.141, 8.033], [2.219, 1.741, 9.58], [9.621, 7.134, 5.486], [8.644, 1.46, 8.371], [10.139, 5.967, 7.79], [3.02, 0.403, 5.723], [3.501, 3.782, 14.281], [0.122, 2.602, 12.784], [8.097, 7.836, 10.958], [6.841, 2.441, 11.9], [10.344, 6.319, 11.658], [7.014, 3.978, 12.348], [0.461, 9.756, 5.291], [9.482, 5.326, 12.528], [0.999, 1.764, 8.553], [4.182, 4.616, 10.144], [2.16, 6.698, 7.38], [1.042, 7.304, 9.598], [4.807, 4.346, 15.035], [4.944, 6.432, 6.917], [1.363, 0.512, 5.9], [7.868, 2.236, 9.569], [9.452, 2.024, 11.846], [7.773, 0.113, 8.145], [3.56, 0.692, 9.796], [8.379, 9.39, 5.974], [6.346, 2.774, 16.416], [7.14, 9.61, 7.031], [4.124, 10.233, 6.781], [3.674, 7.267, 7.552], [2.334, -0.314, 13.45], [10.28, 2.947, 6.381], [1.232, 6.363, 10.884], [7.25, 9.075, 11.264], [4.477, 8.419, 10.33], [8.035, 1.669, 11.112], [7.079, 3.922, 13.965], [0.056, 8.493, 7.437], [9.87, 8.713, 5.984], [6.357, 4.027, 15.397], [1.555, 2.509, 12.047], [3.375, 9.682, 10.452], [8.82, 2.9, 15.953], [8.843, 6.221, 13.729], [6.742, 9.017, 12.94], [9.252, 5.818, 6.434], [8.962, 2.128, 6.919], [4.784, 7.143, 11.312], [10.209, 2.041, 15.742], [9.746, 4.379, 5.79], [3.961, 7.389, 9.147], [6.796, 8.162, 7.695], [7.65, 5.815, 6.839], [4.055, 0.388, 8.274], [0.745, 3.134, 7.696], [5.842, 9.273, 10.37], [5.544, 6.162, 23.088], [1.583, 3.462, 20.176], [3.751, 1.539, 20.515], [6.934, 2.953, 20.413], [5.543, 2.278, 24.562], [7.328, 7.167, 20.243], [3.793, 3.574, 24.192], [3.482, 7.31, 16.843], [2.043, 2.279, 24.564], [7.294, 8.826, 24.189], [0.294, -0.204, 22.803], [7.293, 2.325, 22.607], [3.438, 2.165, 14.205], [5.546, 7.531, 24.56], [5.543, 9.971, 24.614], [8.014, 6.623, 18.25], [3.791, 2.324, 22.607], [3.231, 4.726, 19.762], [3.793, 8.825, 24.189], [7.428, 9.071, 20.51], [7.291, 3.575, 24.192], [10.603, 5.078, 20.51], [10.222, 8.329, 16.605], [9.789, 0.634, 16.471], [3.793, -0.203, 22.8], [0.318, 7.913, 14.141], [9.041, 6.161, 23.09], [0.297, 7.575, 22.603], [0.555, 0.237, 18.885], [9.438, 0.714, 20.953], [0.294, 8.822, 24.191], [2.132, 8.63, 20.726], [3.794, 5.047, 22.803], [3.097, 7.687, 14.75], [5.703, 1.088, 20.998], [2.043, 6.161, 23.087], [4.302, 10.003, 19.765], [5.467, 0.181, 17.394], [1.878, 0.856, 21.003], [9.044, 7.53, 24.561], [9.043, 9.972, 24.619], [6.363, -0.31, 19.37], [2.959, 8.94, 17.818], [2.744, 4.34, 17.9], [0.294, 2.322, 22.61], [7.694, 1.424, 16.971], [10.477, 2.085, 19.936], [3.914, 7.986, 20.343], [9.917, 8.541, 19.423], [5.544, 0.912, 23.089], [3.794, 7.574, 22.605], [2.043, 4.72, 24.615], [5.543, 4.721, 24.616], [8.649, 4.424, 17.69], [2.043, 0.911, 23.091], [9.045, 2.28, 24.564], [5.908, 8.058, 18.722], [9.292, 3.531, 20.745], [9.04, 4.721, 24.618], [7.292, 5.047, 22.802], [1.982, 5.849, 20.97], [7.297, 7.576, 22.604], [2.043, 7.529, 24.558], [7.296, -0.201, 22.802], [2.044, 9.97, 24.617], [0.491, 9.614, 20.716], [0.292, 3.575, 24.194], [5.497, 6.562, 20.94], [4.756, 3.434, 20.27], [9.035, 6.257, 20.966], [9.045, 0.912, 23.093], [0.291, 5.047, 22.804], [6.943, 1.622, 18.968], [3.655, 0.165, 17.602], [7.256, 4.388, 19.164], [6.518, 7.022, 17.083], [9.923, 5.459, 16.135], [9.83, 9.611, 17.855], [4.776, -0.102, 14.295], [7.986, 9.987, 17.956], [9.182, 2.498, 18.374], [9.462, 7.061, 15.274], [7.729, 7.855, 15.592], [3.455, 6.638, 19.005], [10.488, 4.948, 18.499], [1.361, 4.698, 16.733], [3.243, 1.662, 18.612], [10.395, 4.162, 13.207], [10.637, 1.788, 14.21], [5.01, 6.008, 17.153], [8.377, 4.546, 11.695], [2.808, 0.424, 15.943], [0.82, 2.834, 16.583], [7.197, 5.203, 16.235], [5.324, 8.28, 16.03], [1.991, 8.296, 13.488], [1.722, 6.546, 16.678], [3.01, 3.439, 11.091], [6.338, 9.401, 14.672], [7.377, 0.241, 15.279]]}, "run_times": ["melt and quench of 2 cells with the learned potential PET-MAD, 64 runs (172 atoms): 2,526 to 6,703 s each on 4 vCPUs (AMD EPYC, Intel Xeon).", "r²SCAN relaxation, 128 runs (172 atoms): 105 to 1,336 s each on 16 vCPUs (AMD EPYC, Intel Xeon).", "HSE06 single point, 4 runs (172 atoms): 536 to 884 s each on 16 vCPUs (AMD EPYC)."]}